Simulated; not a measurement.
{"formula": "PtAg8", "space_group": "I4/mmm", "property": "relaxed structure and formation energy", "method": {"name": "r²SCAN", "program": "dft", "known_error": "On alloys and other crystals with few anions or none in our tests, it missed measured formation enthalpies by 0.05 eV per atom and volumes by 1.5% on average. Its competing phases and elements may have used any of our builds. Put on one zero, their energies agreed within 0.13 meV per atom in nine of ten, but about one magnetic run in fifty ended in another state."}, "notes": ["A learned potential took the relaxation's first steps, and DFT finished it. No distortion of lower symmetry was looked for, except any that an order of spins or orbitals brings, so the crystal may be unstable against one.", "The values with spin–orbit coupling rest on a further run, with no atom moved. All the others leave it out.", "The hull is built from a list of measured and predicted phases of these elements, in the same method. Most of those were relaxed by a learned potential and then loosely by DFT, which in a few left the potential's cell as it was.", "In our tests the cohesive energies of 22 transition metals missed by 0.4 eV per atom on average, and a compound carries its elements' errors in proportion.", "The states at the Fermi level are averaged over about 0.1 eV.", "A label such as Ag1 counts that element's sites, in the structure's order.", "The formation energy is relative to fcc Pt and fcc Ag.", "Our list of phases has no other structure of this formula, so none was compared."], "structure": {"cell": {"a": 8.654, "c": 4.078}, "sites": [["Pt", "2a", 0, 0, 0], ["Ag", "8h", 0.3351, 0.3351, 0], ["Ag", "8i", 0.3315, 0, 0]], "relaxed_in": "r²SCAN", "before_relaxation": {"source": "a calculated one from the Alexandria database", "space_group": "I4/mmm", "cell": {"a": 8.749, "c": 4.134}, "sites": [["Pt", "2a", 0, 0, 0], ["Ag", "8h", 0.3354, 0.3354, 0], ["Ag", "8i", 0.3316, 0, 0]]}}, "values": {"formation_energy_eV_per_atom": -0.014, "energy_above_hull_meV_per_atom": 9, "cohesive_energy_eV_per_atom": 3.2, "band_gap_eV": 0.0, "states_at_fermi_level_per_eV_per_atom": 0.25, "unenhanced_sommerfeld_coefficient_mJ_per_K2_per_mol_of_atoms": 0.58, "density_g_per_cm3": 11.51, "volume_Å3_per_atom": 16.97, "magnetic_order": "none", "formation_energy_with_spin_orbit_eV_per_atom": -0.006, "band_gap_with_spin_orbit_eV": 0.0, "states_at_fermi_level_with_spin_orbit_per_eV_per_atom": 0.25, "dimensions_of_bonding": 3, "is_polar": false, "nearest_neighbours_Å": {"Ag–Ag": 2.85, "Pt–Ag": 2.87}, "neighbours": {"Pt": "12 Ag at 2.87 Å [cuboctahedron]", "Ag1": "10 Ag at 2.85 to 2.91 Å and 2 Pt at 2.87 Å [cuboctahedron]", "Ag2": "1 Pt at 2.87 Å and 11 Ag (4 at 2.88, 6 at 2.90 and 1 at 2.92 Å) [cuboctahedron]"}, "lowest_mixture_of_other_formulas": [{"formula": "PtAg7", "space_group": "Fm-3m", "share_of_atoms": 0.889, "formation_energy_eV_per_atom": -0.026, "structure_is_from": "Alexandria"}, {"formula": "Ag", "share_of_atoms": 0.111}], "energy_above_that_mixture_meV_per_atom": 9}, "notes_on_the_results": {"notes": ["The relaxed crystal is itself among the listed phases, one from Alexandria.", "No lower state came from starting with parallel spins."]}, "run_times": {"relaxation_and_ground_state": ["The learned potential PET-MAD, first guess at the structure, which DFT may not use (9 atoms): 10 s on 4 vCPUs (Intel Xeon).", "r²SCAN single point, 5 runs (9 atoms): from 5 s (81 k-points, spin-polarised) to 24 s (192 k-points, spin-polarised, light settings) on 4 vCPUs, summing to 65 s.", "r²SCAN relaxation (9 atoms, 320 k-points, 5 steps): 12 s on 4 vCPUs (AMD EPYC 9R45).", "r²SCAN single point with band energies (9 atoms, 320 k-points, bands at 150 k-points): 36 s on 4 vCPUs (Intel Xeon Platinum 8175M).", "r²SCAN single point with density of states (9 atoms, 192 k-points, 1,536-point k-mesh for the density of states): 27 s on 4 vCPUs (Intel Xeon 6975P-C).", "r²SCAN+SOC single point with density of states (9 atoms, 192 k-points, 1,536-point k-mesh for the density of states): 26 s on 16 vCPUs (AMD EPYC).", "Together these used 17 vCPU-minutes."]}}